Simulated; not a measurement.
{"formula": "TiRuRhZn", "space_group": "P4mm", "property": "Mössbauer parameters", "of": {"nucleus": "99Ru"}, "method": {"name": "r²SCAN", "program": "dft", "known_error": "In our tests its isomer shifts missed 11 measured ones by 0.06 mm/s on average, of a range of 1.9."}, "notes": ["The parameters are for atoms at rest. Velocities are for the γ ray of 89.4 keV. The coupling is eQVzz, for the excited level's tabulated quadrupole moment Q of +231 mb (Stone, IAEA, INDC(NDS)-0833, 2021).", "The isomer shift is against Ru metal, from the density at the nucleus by a straight line that is fitted to the measured shifts of 11 sites. Four of those are complex ions, which we calculated in salts of our own choice. We haven't compared this nucleus's calculated couplings with measured ones."], "structure": {"cell": {"a": 3.057, "c": 5.944}, "sites": [["Ti", "1a", 0, 0, 0], ["Ru", "1b", 0.5, 0.5, 0.2405], ["Rh", "1b", 0.5, 0.5, 0.7379], ["Zn", "1a", 0, 0, 0.4912]], "relaxed_in": "r²SCAN", "starting_structure": "a calculated one from the Alexandria database"}, "values": {"sites": {"Ru": {"isomer_shift_mm_per_s": -0.24, "quadrupole_coupling_mm_per_s": 0.0, "Vzz_1e21_V_per_m2": 0.037, "asymmetry": 0, "Vzz_axis": "along c"}}}, "ground_state": {"method": "r²SCAN", "program": "dft", "energy_above_hull_meV_per_atom": 35, "magnetic_order": "none"}, "notes_on_the_results": {"notes": ["By Löwdin's projections, Ru's d orbitals hold 7.63 electrons, and dxy + dx²−y² − (dxz + dyz)/2 − dz² is −0.03, with z along the axis of Vzz. These counts move charge from anions to cations, so they compare only between sites with like neighbours, and to about 0.03 electron. A positive imbalance makes Vzz more positive, but uneven p orbitals, which aren't counted, often outweigh it."]}, "run_times": {"this_property": ["r²SCAN single point with electric field gradients (4 atoms, 17,576 k-points): 29 s on 16 vCPUs (AMD EPYC).", "r²SCAN single point with electric field gradients (4 atoms, 7,056 k-points): 38 s on 4 vCPUs (AMD EPYC).", "r²SCAN single point (4 atoms, 3,600 k-points): 31 s on 4 vCPUs (AMD EPYC).", "Together these used 12 vCPU-minutes."]}}